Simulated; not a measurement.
{"formula": "VSi2", "space_group": "P6_222", "property": "plasma frequency and Fermi velocity", "method": {"name": "r²SCAN", "program": "The DFT code and BoltzTraP2 26.3.1", "known_error": "In our tests on 28 metals, its plasma frequencies missed the measured ones by 13% in the median and were mostly too high, most of all in the magnets Fe and FeSn, at 1.7 and 2.6 times the measured."}, "notes": ["BoltzTraP2 interpolated the bands from 162 irreducible k-points. The sums over the Fermi surface are at 300 K, without spin–orbit coupling. The plasma frequency is Drude's, unscreened. All electrons are taken to have one mean free path λ, which isn't calculated. Correlations that make electrons heavier are left out.", "These are the figures of the magnetic order that is given, and can change much with that order."], "caution": "The crystal's structure or ground state is in some doubt; see the notes after the results.", "values": {"plasma_frequency_eV": 2.79, "rms_fermi_velocity_1e5_m_per_s": 2.63, "resistivity_times_mean_free_path_1e-16_ohm_m2": 20.1, "lowest_plasma_frequency_eV": 2.32, "highest_plasma_frequency_eV": 3.54, "resistivity_times_mean_free_path_along_best_axis_1e-16_ohm_m2": 17.0, "resistivity_times_mean_free_path_along_worst_axis_1e-16_ohm_m2": 22.1, "spin_polarisation_of_current_percent": -15}, "measured": ["The measured plasma energy is 2.75 eV, from optical constants (quoted by Blaber et al., arXiv:1001.4867, 2010).", "Measured: plasma energy 2.75 eV (Drude fit to optical constants).", "Measured: plasma energy 2.75 eV (optical)."], "structure": {"cell": {"a": 4.53, "c": 6.325}, "sites": [["V", "3c", 0.5, 0, 0], ["Si", "6i", 0.1626, 0.3252, 0]], "relaxed_in": "r²SCAN", "starting_structure": "a calculated one from the Materials Project"}, "ground_state": {"method": "r²SCAN", "program": "dft", "energy_above_hull_meV_per_atom": 0, "magnetic_order": "ferromagnetic", "kind_of_order_is_decided_in_this_method": false}, "notes_on_the_results": {"notes": ["The plasma frequency is 2.32 eV in the ab plane and 3.54 along c, with a root mean square of 2.79.", "The resistivity times λ is 22.1 × 10⁻¹⁶ Ω m² in the ab plane and 17.0 along c, with a harmonic mean of 20.1.", "The mean plasma frequency is 1.82 eV for the majority spin and 2.11 eV for the minority spin, which add in squares. In these sums the two spins have 0.33 and 0.21 states per eV and atom, with root-mean-square velocities of 2.21 and 3.19 × 10⁵ m/s. With one relaxation time, the current's spin polarisation is 15%, in favour of the minority spin.", "The remaining notes are on the crystal's structure and ground state.", "The magnetic order is undecided, since the lowest states are too close to rank with confidence. DFT often gives a metal weak moments that the real one lacks, so this one's may not be real."]}, "run_times": {"this_property": ["r²SCAN single point with band energies, 3 runs (9 atoms, 968 k-points, spin-polarised): from 28 s (bands at 70 k-points) to 56 s (bands at 320 k-points) on 16 vCPUs (Intel Xeon), summing to 2.3 min.", "BoltzTraP2, band interpolation and Boltzmann transport, 2 runs (9 atoms): 5 s (8 bands, 70 irreducible k-points) and 6 s (9 bands, 162 irreducible k-points) on 4 vCPUs (AMD EPYC).", "Together these used 38 vCPU-minutes."]}}